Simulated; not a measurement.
{"formula": "LiVO3", "space_group": "C2/c", "property": "large polarons", "method": {"name": "r²SCAN, by Fröhlich's model and Feynman's solution of it, from the band masses, the Born charges and the vibrations at Γ", "program": "dft", "known_error": "In our tests on six simple semiconductors and halides, the electrons' coupling lay within 20% of the value that follows from measurements in five (listed by Devreese, arXiv:cond-mat/0004497) and was half of it in CuCl (whose measured phonon we took from memory), and holes, edges of d or f bands and compounds of Pb, Bi or Po weren't tested."}, "notes": ["Masses are in electron masses, at the polar phonons' energy from each band edge, and α is the Fröhlich coupling. The model leaves out short-range forces, which can trap a carrier whatever its α.", "Here k is in the reciprocal vectors of the cell that is given.", "The remaining notes are on the crystal's structure and ground state.", "In a chromate or an alkali metal's vanadate, the gap in r²SCAN can be too wide, as four were by 15 to 23% in our tests."], "caution": "Some of these results are doubtful; see the notes after them.", "structure": {"cell": {"a": 10.228, "b": 8.348, "c": 5.838, "beta": 111.24}, "sites": [["Li", "4e", 0, 0.0794, 0.25], ["Li", "4e", 0, 0.7214, 0.25], ["V", "8f", 0.2149, 0.4047, 0.2357], ["O", "8f", 0.1119, 0.1116, 0.6635], ["O", "8f", 0.1475, 0.4707, 0.9224], ["O", "8f", 0.1478, 0.2266, 0.221]], "relaxed_in": "r²SCAN", "starting_structure": "a calculated one from the Materials Project"}, "values": {"electron_frohlich_coupling": null, "electron_polaron_binding_meV": null, "electron_polaron_mass_m_e": null, "hole_frohlich_coupling": null, "hole_polaron_binding_meV": null, "hole_polaron_mass_m_e": null, "mean_longitudinal_polar_phonon_meV": null}, "ground_state": {"method": "r²SCAN", "program": "dft", "energy_above_hull_meV_per_atom": 0, "magnetic_order": "none"}, "notes_on_the_results": {"notes": ["A vibration at Γ is imaginary, at 35i cm⁻¹, so the crystal would distort. That vibration's kinetic energy is 54% O, 29% V and 17% Li.", "ε∞ is 3.66. What follows is for the undistorted crystal, and leaves out any vibration that stays imaginary with the long wave's own field. By the others, 1/ε∞ − 1/ε₀, as a mean over directions, is 0.193. The longitudinal polar modes that screen most lie between 19 and 127 meV. One mean stands for them only roughly. Of all this, only ε∞ counts as a value.", "Electrons, at a point near k = (1.06, 0, −0.23): the conductivity mass is 4.8, and α uses ⟨√m⟩² = 5.0. Summed over the polar modes, α is 7.10, and with a mean phonon of 58 meV the length √(ħ/2mω) is 3.6 Å. The polaron is bound by 483 meV, and its mass is 79. The polaron's binding and mass are unsure, since so strongly coupled a carrier may well trap itself and hop, which a large polaron's model doesn't describe. None of these numbers for the electrons counts as a value, since the crystal would distort.", "Holes, at Γ: the conductivity mass is 7.1, and α uses ⟨√m⟩² = 8.5. Summed over the polar modes, α is 9.13, and with a mean phonon of 59 meV the length √(ħ/2mω) is 2.7 Å. The polaron is bound by 692 meV, and its mass is 1300. With the band's anisotropy, the coupling is taken to add to the polaron's mass as α = 11.02 would in a round band. By direction and band, the masses run from about 3.6 to 22 or more, so one mass stands for them only roughly. The polaron's binding and mass are unsure, since so strongly coupled a carrier may well trap itself and hop, which a large polaron's model doesn't describe. None of these numbers for the holes counts as a value, since the crystal would distort."]}, "run_times": {"this_property": ["r²SCAN DFPT Γ-point phonons, permittivity and Born charges with their ground state (20 atoms, 36 k-points, further k-points of its own for the field's response): 31 s on 16 vCPUs (AMD EPYC).", "r²SCAN single point with band energies, 2 runs (20 atoms, 36 k-points): 10 s (bands at 105 k-points) and 11 s (bands at 197 k-points) on 16 vCPUs (AMD EPYC).", "r²SCAN single point with band energies (20 atoms, 36 k-points, bands at 1 k-point): 9 s on 4 vCPUs (AMD EPYC).", "Together these used 14 vCPU-minutes."]}}